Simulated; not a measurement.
{"formula": "Ca5In", "space_group": "P4/mmm", "property": "orbital make-up of the electronic states", "method": {"name": "r²SCAN, with Löwdin's projections of the states", "program": "our DFT code", "known_error": "In our tests on 61 crystals, our DFT code and VASP agreed within 0.05 eV on a centre and 1 point on a share nine times in ten, but another choice of orbitals often changes a share by 10 to 60% of itself, and typically moves a centre by 0.1 eV, or by 0.3 for an early metal's d and 0.7 for a metal's p."}, "notes": ["Our DFT code projects the states on free atoms' orbitals, made orthogonal by Löwdin's method, and our own script averages over energy, so counts and shares are approximate.", "A shell's centre is the mean energy of the middle 80% of its filled states, over all its element's atoms, and its marks are the means around their 10% and 90% points. Its count includes its share of the bonds, so a formally empty shell has one too.", "Energies are from the Fermi level, and states are counted down to −17 eV. A shell may have gaps between its marks, so its centre is a mean and needn't be a level. Weight in a distant band can pull a mark far out, and the centre too.", "Densities of states are of both spins, and are converged to about 5%, except beside narrow peaks and in dips. Those at the Fermi level are averaged over about 0.1 eV, so beside a steep edge they take in its tail.", "The rest of the states lies in shells that aren't named, such as most elements' outer s, or in no orbital, as between the atoms. Most metals' empty p shells aren't projected on, so their neighbours' counts and shares take in part of that weight.", "The empty d shell of Ca is projected on for the shares, and not for the counts.", "The d shell of Ca is wide enough to take in part of the neighbours' states, so its weight at the Fermi level can be too high.", "These states are calculated without spin–orbit coupling, which would split In 5p."], "structure": {"cell": {"a": 3.925, "c": 14.827}, "sites": [["Ca", "1a", 0, 0, 0], ["Ca", "2g", 0, 0, 0.3765], ["Ca", "2h", 0.5, 0.5, 0.186], ["In", "1d", 0.5, 0.5, 0.5]], "relaxed_in": "r²SCAN", "starting_structure": "a calculated one from the Alexandria database"}, "values": {"filled_shells": {"In 5s": {"electrons_per_atom": 1.7, "centre_eV": -5.19, "lower_mark_eV": -6.5, "upper_mark_eV": -2.1}, "In 5p": {"electrons_per_atom": 3.1, "centre_eV": -1.39, "lower_mark_eV": -3.4, "upper_mark_eV": -0.3}}, "states_at_the_fermi_level_per_eV_per_atom": 0.72, "mean_states_per_eV_per_atom_in_ranges_from_the_fermi_level": {"−1.5 to 0 eV": 0.72, "−0.3 to 0 eV": 0.94, "0 to 0.3 eV": 0.73, "0 to 1.5 eV": 1.23}, "shares_at_the_fermi_level_percent": {"Ca 3d": 62, "In 5p": 12, "In 5s": 2, "the rest": 25}, "states_at_the_fermi_level_per_eV_per_atom_of_its_element": {"Ca 3d": 0.53, "In 5s": 0.068, "In 5p": 0.51}}, "ground_state": {"method": "r²SCAN", "program": "our DFT code", "energy_above_hull_meV_per_atom": 59, "magnetic_order": "none"}, "notes_on_the_results": {"notes": ["Within 1.5 eV of the Fermi level the density of states, per eV and atom and averaged over about 0.1 eV, is highest (1.79) at +0.90 eV. Within 1.5 eV of the Fermi level it is lowest (0.54) at −1.45 eV."]}, "run_times": {"this_property": ["Our DFT code, r²SCAN single point with density of states, 2 runs (6 atoms, 243 k-points, 1,445-point k-mesh for the density of states): 31 to 33 s each on 4 vCPUs (AMD EPYC).", "Of these, the runs added for the analysis of the shells (methods run: r²SCAN) used 2.1 vCPU-minutes.", "Of these, the runs added for the analysis of the Fermi level (methods run: r²SCAN) used 2.2 vCPU-minutes.", "A calculation may also rest on runs that weren't added for it."]}}